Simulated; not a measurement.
{"material": "amorphous Si₄₀Se₆₀", "family": "infrared chalcogenide glasses", "design": {"base": "Se", "second": "Si", "second_percent": 40, "third": null, "third_percent": 0, "fourth": null, "fourth_percent": 0}, "nominal_atomic_percent": {"Se": 60.0, "Si": 40.0}, "method": "A learned potential (a NEP) cooled 6 melts of about 100 atoms (starting temperature 1200 K) at 0.7 K/ps, under 0.3 GPa, and another, PET-MAD, annealed them. r²SCAN+rVV10 then relaxed each glass's atoms and volume at 0 K. The melts were cooled under a load, which was chosen to bring six trial glasses near their measured densities. So fast a quench leaves more disorder than a real glass has, and the composition may really crystallise or unmix. VASP then calculated the cells in r²SCAN+rVV10 at one k-point, without spin. A learned potential proposes how the ions follow a strain or a field, and directions in which it slides are pinned. That can leave one cell's modulus a fifth too high. The moduli are Voigt's averages, an upper bound. Neighbours are counted within 0.4 Å of the sum of their covalent radii but not across four-membered rings, and their means are over the atoms. The mean bond length averages each kind of bond's median. The formation energy is from the elements' crystals and molecules, with no correction. The electrons' responses are plain r²SCAN's. The spectrum is of independent electrons on a finer mesh, with the empty bands raised by HSE06's shift. Tauc's line is fitted where α is 100,000 to 400,000 per cm. The index is at 1550 nm, from that spectrum alone. The index leaves out the defects' absorption, below the Tauc gap or under 0.25 eV in r²SCAN. A nearly gapless cell's index can be a fifth from the others'.", "check_against_measurements": {"summary": "Against measurements on chalcogenide films and glasses, this method's mean error, and its root-mean-square error in a change, were: density 3% low and 4% (32 cases, and 1 with no value); Young's modulus 14% low and 20% (32 cases); index 7% high and 11% (18 cases); dielectric constant κ 4% high and 24% (8 cases, and 2 with no value); Tauc gap 22% low and 29% (27 cases). Over amorphous materials of all sorts, they were 1% high and 2% for 50 bond lengths, and 1% high and 13% for 53 coordination numbers. Between like materials the Tauc gap did no better than predicting no change. There were too few cases to judge dielectric constant κ. No formation energy or thermal conductivity was compared.", "properties": {"density": {"bar": "met", "least_change_taken_as_resolved": "10%"}, "Young's modulus": {"bar": "missed, with an error in a change of 20%, against a bar of 13% and 44% for predicting no change", "least_change_taken_as_resolved": "22%"}, "refractive index": {"bar": "missed, with an error in a change of 11%, against a bar of 3.5% and 22% for predicting no change", "least_change_taken_as_resolved": "13%"}, "mean bond length": {"bar": "missed, with an error in a change of 2.7% among films, against a bar of 2% and 22% for predicting no change", "least_change_taken_as_resolved": "4%"}, "mean coordination number": {"bar": "missed, with an error in a change of 13% (15% among films), against a bar of 10% and 69% for predicting no change", "least_change_taken_as_resolved": "17%"}}, "failed": {"Tauc gap, between like materials": "an error in a change of 29%, against a bar of 9% and 24% for predicting no change"}}, "remarks": ["Tauc's line is fitted to the cells' mean r²SCAN spectrum of independent electrons, raised by that much, where α is 100,000 to 400,000 cm⁻¹."], "density_g_per_cm3": {"mean": 3.203, "standard_error": 0.067, "cells": 6}, "youngs_modulus_gpa": {"mean": 17.824, "standard_error": 1.478, "cells": 6}, "refractive_index": {"mean": 2.242, "standard_error": 0.04, "cells": 4}, "static_dielectric_constant": {"mean": 6.628, "standard_error": 0.341, "cells": 4}, "tauc_gap_ev": {"mean": 2.371, "standard_error": 0.117, "cells": 4}, "mean_coordination": {"mean": 2.803, "standard_error": 0.003, "cells": 6}, "mean_bond_length_angstrom": {"mean": 2.302, "standard_error": 0.002, "cells": 6}, "formation_energy_ev_per_atom": {"mean": -0.334, "standard_error": 0.006, "cells": 6}, "neighbours": {"Se": {"Si": {"number": 2.031, "median_distance_angstrom": 2.293}}, "Si": {"Se": {"number": 3.046, "median_distance_angstrom": 2.293}, "Si": {"number": 0.917, "median_distance_angstrom": 2.361}}}, "spectrum": {"note": "Near and below the gap it includes the defect states that so fast a quench leaves.", "photon_energy_ev": [1.4, 1.9, 2.4, 2.9, 3.4, 3.9, 4.4, 4.9, 5.4], "epsilon_2": [0.112, 0.531, 0.486, 0.834, 2.004, 3.522, 4.672, 5.722, 6.896]}, "notes_on_the_results": {"remarks": ["HSE06's highest filled and lowest empty levels at Γ, which may be a defect's, lie 0.98, 2.12, 2.35, 1.14 eV apart in the cells. It puts the six levels on each side of the gap 0.54 eV further apart, on average, than r²SCAN does.", "The cells' own indices are 2.341, 2.152, 2.212, 2.258, and those cells' mean density is 3.252 g/cm³."]}, "run_times": ["melt and quench on a learned NEP in LAMMPS, and an anneal on PET-MAD-S 1.6, 6 runs (100 atoms): 1,048 to 1,124 s each on 4 vCPUs (AMD EPYC).", "r²SCAN+rVV10 relaxation in VASP, 6 runs (100 atoms): 544 to 4,721 s each on 16 vCPUs (AMD EPYC, Intel Xeon).", "r²SCAN response to a field in VASP, 4 runs (100 atoms): 895 to 1,597 s each on 16 vCPUs (AMD EPYC, Intel Xeon).", "r²SCAN+rVV10 force constants in VASP, 4 runs (100 atoms): 420 to 1,050 s each on 16 vCPUs (AMD EPYC, Intel Xeon).", "r²SCAN+rVV10 elastic constants in VASP, 6 runs (100 atoms): 828 to 1,642 s each on 16 vCPUs (AMD EPYC, Intel Xeon).", "HSE06 levels in VASP, 4 runs (100 atoms): 131 to 189 s each on 16 vCPUs (AMD EPYC, Intel Xeon).", "r²SCAN optical spectrum in VASP, 4 runs (100 atoms): 361 to 516 s each on 16 vCPUs (AMD EPYC, Intel Xeon)."]}